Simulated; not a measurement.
{"material": "LaGaO₃/SrHf₀.₂₅Ge₀.₇₅O₃ on LaAlO₃(001)", "family": "junctions of perovskite oxides", "design": {"substrate": "LaAlO3", "face": "001", "first": "LaGaO3", "second": "SrHf0.25Ge0.75O3"}, "junction": "LaGaO₃/SrHf₀.₂₅Ge₀.₇₅O₃ on LaAlO₃(001)", "structure": "perovskite", "substrate": "LaAlO₃", "face": "(001)", "method": {"program": "dft", "version": "0.2.0 for most permittivities and relaxations of superlattices", "settings": "PAW at 520 eV. Each layer is relaxed in r²SCAN as a strained bulk crystal. Its band edges are those of a dielectric-dependent hybrid, which is PBE0 with its share of exact exchange set once to the inverse of the layer's electronic permittivity in r²SCAN. r²SCAN adds the shifts from a finer k-mesh and from spin–orbit coupling. The potentials at the atoms of an r²SCAN superlattice line up the two layers, whose middles are held while the interfaces relax, and the barriers are the mean of its two interfaces'."}, "check_against_measurements": {"summary": "The barrier for holes was compared with five measured junctions (Schafranek et al., 2011; Treske et al., 2015; Baniecki et al., 2017; Kim et al., 2019; Hoffmann et al., 2026), which are too few for a verdict. Two of the five are photoemission values that their authors think 0.3 and 0.4 eV too small, and two more junctions were left out since laboratories disagree. Its mean error was 0.58 eV in a value, more than the measured values' mean size of 0.34 eV, and 0.43 eV in a change between two junctions, which beats predicting no change (0.73 eV) only through one of the five. Two barriers calculated as 1.1 eV were measured as 0.16 and 0.30 eV, and one calculated as −0.54 eV as 0.15 eV. HSE06, which hadn't been chosen beforehand, did better on the same five, with 0.37 eV in a value and 0.16 eV in a change. The barrier for electrons did worse than predicting no change, with a mean error of 1.2 eV on six junctions, whose values were derived from valence offsets and gaps, or from tunnelling fits that their authors call underestimates (Kim et al., 2017 and 2019; Cho et al., 2021). Alloys and the gaps are unchecked.", "properties": {"barrier for holes": {"bar": "missed, with too few cases, an error in a change of 0.43 eV, against a bar of 0.35 and 0.73 for predicting no change, and an error in a value of 0.58 eV, against a bar of 0.17", "least_change_taken_as_resolved": "0.75 eV"}}, "failed": {"barrier for electrons": "an error in a change of 0.83 eV, against a bar of 0.13 and 0.27 for predicting no change"}}, "warnings": "An alloy is one small ordered cell, the interfaces are undoped, and the atoms don't vibrate. Whether a layer could be grown, or would relax its strain, separate or take another structure, is untested. Each bulk layer keeps a centre of inversion, so a ferroelectric is calculated unpolarised. The superlattice's free planes can polarise. In five junctions with a titanate, barring their moves in the plane changed the r²SCAN line-up by up to 0.05 eV. Relaxed in the DFT code's r²SCAN, eleven alloys' lattice constants lay from 0.1% below to 0.8% above the interpolated ones, so an alloy's strains can be out by that much. Two B cations in equal amounts are in rock-salt order, whose gap may be far from a random alloy's. The layers share an AO plane at one interface and a BO₂ plane at the other, and the barriers are the mean of the two. Those planes leave no charge even where the cations' valences differ, so any electron gas is left out.", "definitions": "The barrier for electrons is the second layer's conduction edge less the first's, and that for holes is the first's valence edge less the second's. Of the four methods, the last is the result, and the only one that the check against measurements speaks of. The substrate only sets the lattice in the plane. Strain is positive under tension, against a lattice that in an alloy is interpolated linearly between calculated ones.", "barriers_from_the_first_layer_into_the_second_eV": {"r²SCAN": {"electrons": -0.874, "holes": 0.069}, "HSE06": {"electrons": -0.773, "holes": 0.14}, "dielectric-dependent hybrid": {"electrons": -0.704, "holes": 0.334}, "that hybrid with spin–orbit coupling": {"electrons": -0.707, "holes": 0.337}}, "calculated_alignment": "staggered (type II)", "layers": [{"material": "LaGaO₃", "is_an_ordered_model_of_an_alloy": false, "strains_along_the_cell_vectors_in_the_plane_percent": [-2.65, -2.65], "principal_strains_in_the_plane_percent": [-2.65, -2.65], "strain_along_the_growth_percent": 2.48, "mean_bonds_A": {"Ga–O": 1.958}, "mean_B_O_B_angles_degrees": {"in the plane": 157.1, "across the plane": 169.9}, "electronic_permittivity_r2scan": 4.66, "share_of_exact_exchange": 0.215, "orbitals_of_the_edges_r2scan": {"valence": {"O 2p": 0.943, "Ga 3d": 0.006, "La 5p": 0.018, "La 5d": 0.019, "La 4f": 0.013}, "conduction": {"O 2s": 0.043, "O 2p": 0.048, "La 5d": 0.864, "La 4f": 0.045}}, "gap_eV": {"r²SCAN": 3.984, "HSE06": 4.912, "dielectric-dependent hybrid": 5.347, "that hybrid with spin–orbit coupling": 5.348}, "structure_before_relaxing_A": {"symbols": ["O", "O", "O", "O", "O", "O", "O", "O", "O", "O", "O", "O", "Ga", "Ga", "Ga", "Ga", "La", "La", "La", "La"], "cell": [[5.363, 0.0, 0.0], [0.0, 5.363, 0.0], [0.0, 0.0, 7.916559]], "positions": [[1.206675, 1.474825, -0.197937], [3.888175, 1.206675, 0.197937], [1.474825, 4.156325, -0.197937], [4.156325, 3.888175, 0.197937], [0.268119, 0.0, 1.97914], [2.413381, 2.6815, 1.97914], [1.474825, 1.206675, 4.156216], [4.156325, 1.474825, 3.760343], [1.206675, 3.888175, 4.156216], [3.888175, 4.156325, 3.760343], [-0.268119, 0.0, 5.937419], [2.949619, 2.6815, 5.937419], [0.0, 0.0, 0.0], [2.6815, 2.6815, 0.0], [0.0, 0.0, 3.958279], [2.6815, 2.6815, 3.958279], [2.6815, 0.0, 1.97914], [0.0, 2.6815, 1.97914], [2.6815, 0.0, 5.937419], [0.0, 2.6815, 5.937419]]}, "structure_after_relaxing_A": {"symbols": ["O", "O", "O", "O", "O", "O", "O", "O", "O", "O", "O", "O", "Ga", "Ga", "Ga", "Ga", "La", "La", "La", "La"], "cell": [[5.363, 0.0, 0.0], [0.0, 5.363, 0.0], [0.0, -0.080652, 7.98294]], "positions": [[1.084162, 1.517995, 7.859433], [3.765662, 1.082853, 0.123507], [1.597338, 4.199495, 7.859433], [4.278838, 3.764353, 0.123507], [0.17605, -0.020163, 1.995735], [2.50545, 2.661337, 1.995735], [1.597338, 1.042527, 4.114977], [4.278838, 1.558321, 3.867963], [1.084162, 3.724027, 4.114977], [3.765662, 4.239821, 3.867963], [5.18695, -0.060489, 5.987205], [2.85755, 2.621011, 5.987205], [0.0, 0.0, 0.0], [2.6815, 2.6815, -0.0], [0.0, -0.040326, 3.99147], [2.6815, 2.641174, 3.99147], [2.675591, -0.020163, 1.995735], [0.005909, 2.661337, 1.995735], [2.687409, -0.060489, 5.987205], [-0.005909, 2.621011, 5.987205]]}}, {"material": "SrHf₀.₂₅Ge₀.₇₅O₃", "is_an_ordered_model_of_an_alloy": true, "strains_along_the_cell_vectors_in_the_plane_percent": [-2.1, -2.1], "principal_strains_in_the_plane_percent": [-2.1, -2.1], "strain_along_the_growth_percent": 2.29, "mean_bonds_A": {"Hf–O": 2.038, "Ge–O": 1.899}, "mean_B_O_B_angles_degrees": {"in the plane": 168.2, "across the plane": 180.0}, "electronic_permittivity_r2scan": 4.07, "share_of_exact_exchange": 0.246, "orbitals_of_the_edges_r2scan": {"valence": {"O 2p": 0.997}, "conduction": {"O 2s": 0.198, "O 2p": 0.203, "Hf 6s": 0.038, "Hf 5d": 0.009, "Ge 4s": 0.532, "Sr 5s": 0.012}}, "gap_eV": {"r²SCAN": 3.179, "HSE06": 4.278, "dielectric-dependent hybrid": 4.976, "that hybrid with spin–orbit coupling": 4.978}, "structure_before_relaxing_A": {"symbols": ["O", "O", "O", "O", "O", "O", "O", "O", "O", "O", "O", "O", "Hf", "Ge", "Ge", "Ge", "Sr", "Sr", "Sr", "Sr"], "cell": [[5.363, 0.0, 0.0], [0.0, 5.363, 0.0], [0.0, 0.0, 7.847262]], "positions": [[1.206675, 1.474825, -0.196158], [3.888175, 1.206675, 0.196158], [1.474825, 4.156325, -0.196158], [4.156325, 3.888175, 0.196158], [0.268182, 0.0, 1.961815], [2.413318, 2.6815, 1.961815], [1.206675, 1.474825, 4.119789], [3.888175, 1.206675, 3.727473], [1.474825, 4.156325, 4.119789], [4.156325, 3.888175, 3.727473], [-0.268182, 0.0, 5.885446], [2.949682, 2.6815, 5.885446], [0.0, 0.0, 0.0], [2.6815, 2.6815, 0.0], [0.0, 0.0, 3.923631], [2.6815, 2.6815, 3.923631], [2.6815, 0.0, 1.961815], [0.0, 2.6815, 1.961815], [2.6815, 0.0, 5.885446], [0.0, 2.6815, 5.885446]]}, "structure_after_relaxing_A": {"symbols": ["O", "O", "O", "O", "O", "O", "O", "O", "O", "O", "O", "O", "Hf", "Ge", "Ge", "Ge", "Sr", "Sr", "Sr", "Sr"], "cell": [[5.363, 0.0, 0.0], [0.0, 5.363, 0.0], [-9.8e-05, -7e-06, 7.925398]], "positions": [[1.185785, 1.631743, 7.925467], [3.731247, 1.185878, 0.000148], [1.631655, 4.177115, 7.925249], [4.177118, 3.73125, -6.9e-05], [-5e-06, -0.000215, 2.078861], [2.681386, 2.681646, 2.046246], [1.393027, 1.285482, 3.962558], [4.077453, 1.393057, 3.962582], [1.285449, 3.969935, 3.962815], [3.969875, 4.077511, 3.96284], [5.362908, 0.000207, 5.846537], [2.681516, 2.681347, 5.879152], [0.0, 0.0, -0.0], [2.6815, 2.6815, -0.0], [-4.9e-05, -4e-06, 3.962699], [2.681451, 2.681496, 3.962699], [2.681465, 3e-05, 2.08031], [-0.000114, 2.681448, 2.080308], [2.681437, -3.7e-05, 5.845087], [1.6e-05, 2.681545, 5.845089]]}}], "superlattice": {"thicknesses_A": {"LaGaO₃": 22.0, "SrHf₀.₂₅Ge₀.₇₅O₃": 25.8}, "atoms_held": [1, 3, 6, 8, 11, 14, 17, 20, 23, 26, 29, 31, 34, 36, 39, 42, 45, 48, 51, 53, 56, 59, 63, 66, 70, 73, 76, 79, 82, 85, 89, 92, 95, 98, 102, 105, 108, 111, 115, 118], "structure_before_relaxing_A": {"symbols": ["O", "O", "O", "O", "O", "O", "O", "O", "O", "O", "O", "O", "O", "O", "O", "O", "O", "O", "O", "O", "O", "O", "O", "O", "O", "O", "O", "O", "O", "O", "O", "O", "O", "Ga", "Ga", "Ga", "Ga", "Ga", "Ga", "Ga", "Ga", "Ga", "Ga", "Ga", "La", "La", "La", "La", "La", "La", "La", "La", "La", "La", "La", "O", "O", "O", "O", "O", "O", "O", "O", "O", "O", "O", "O", "O", "O", "O", "O", "O", "O", "O", "O", "O", "O", "O", "O", "O", "O", "O", "O", "O", "O", "O", "O", "O", "O", "O", "O", "O", "O", "O", "Hf", "Hf", "Hf", "Ge", "Ge", "Ge", "Ge", "Ge", "Ge", "Ge", "Ge", "Ge", "Ge", "Sr", "Sr", "Sr", "Sr", "Sr", "Sr", "Sr", "Sr", "Sr", "Sr", "Sr", "Sr", "Sr"], "cell": [[5.363, 0.0, 0.0], [0.0, 5.363, 0.0], [-0.000318, -0.221816, 47.710628]], "positions": [[1.083844, 1.376831, 47.587122], [1.084162, 1.517995, 7.859433], [1.084162, 1.437343, 15.842373], [3.765662, 1.002201, 8.106447], [3.765662, 0.921549, 16.089387], [1.59702, 4.058331, 47.587122], [1.597338, 4.199495, 7.859433], [1.597338, 4.118843, 15.842373], [4.278838, 3.683701, 8.106447], [4.278838, 3.603049, 16.089387], [0.17605, 5.342837, 1.995735], [0.17605, 5.262185, 9.978675], [0.17605, 5.181533, 17.961615], [2.50545, 2.661337, 1.995735], [2.50545, 2.580685, 9.978675], [2.50545, 2.500033, 17.961615], [1.597338, 1.042527, 4.114977], [1.597338, 0.961875, 12.097917], [1.597338, 0.881223, 20.080857], [4.278838, 1.558321, 3.867963], [4.278838, 1.477669, 11.850903], [4.278838, 1.397017, 19.833843], [1.084162, 3.724027, 4.114977], [1.084162, 3.643375, 12.097917], [1.084162, 3.562723, 20.080857], [3.765662, 4.239821, 3.867963], [3.765662, 4.159169, 11.850903], [3.765662, 4.078517, 19.833843], [5.18695, 5.302511, 5.987205], [5.18695, 5.221859, 13.970145], [2.85755, 2.621011, 5.987205], [2.85755, 2.540359, 13.970145], [2.85755, 2.459707, 21.953085], [0.0, 0.0, -0.0], [0.0, 5.282348, 7.98294], [0.0, 5.201696, 15.96588], [2.6815, 2.600848, 7.98294], [2.6815, 2.520196, 15.96588], [0.0, 5.322674, 3.99147], [0.0, 5.242022, 11.97441], [0.0, 5.16137, 19.95735], [2.6815, 2.641174, 3.99147], [2.6815, 2.560522, 11.97441], [2.6815, 2.47987, 19.95735], [2.675591, 5.342837, 1.995735], [2.675591, 5.262185, 9.978675], [2.675591, 5.181533, 17.961615], [0.005909, 2.661337, 1.995735], [0.005909, 2.580685, 9.978675], [0.005909, 2.500033, 17.961615], [2.687409, 5.302511, 5.987205], [2.687409, 5.221859, 13.970145], [5.357091, 2.621011, 5.987205], [5.357091, 2.540359, 13.970145], [5.357091, 2.459707, 21.953085], [1.185858, 1.409955, 23.934504], [1.18576, 1.409948, 31.859902], [1.185662, 1.409941, 39.7853], [3.731222, 0.964083, 23.934583], [3.731124, 0.964076, 31.859981], [3.731026, 0.964069, 39.785379], [3.731247, 1.185878, 0.000148], [1.631728, 3.955327, 23.934286], [1.63163, 3.95532, 31.859684], [1.631532, 3.955313, 39.785082], [4.177093, 3.509455, 23.934366], [4.176995, 3.509448, 31.859764], [4.176897, 3.509441, 39.785162], [4.176799, 3.509434, 47.71056], [-3e-05, 5.14099, 26.013296], [-0.000128, 5.140983, 33.938694], [-0.000226, 5.140976, 41.864092], [2.681361, 2.459851, 25.980681], [2.681263, 2.459844, 33.906079], [2.681165, 2.459837, 41.831477], [1.393002, 1.063687, 27.896993], [1.392904, 1.06368, 35.822391], [1.392806, 1.063673, 43.747789], [4.077428, 1.171262, 27.897017], [4.07733, 1.171255, 35.822415], [4.077232, 1.171248, 43.747813], [1.285424, 3.74814, 27.89725], [1.285326, 3.748133, 35.822648], [1.285228, 3.748126, 43.748046], [3.96985, 3.855716, 27.897275], [3.969752, 3.855709, 35.822673], [3.969654, 3.855702, 43.748071], [-1.9e-05, 5.141419, 21.855574], [-0.000117, 5.141412, 29.780972], [-0.000215, 5.141405, 37.70637], [5.362687, 5.141398, 45.631768], [2.681491, 2.459552, 29.813587], [2.681393, 2.459545, 37.738985], [2.681295, 2.459538, 45.664383], [-2.5e-05, 5.141205, 23.934435], [-0.000123, 5.141198, 31.859833], [-0.000221, 5.141191, 39.785231], [2.681475, 2.459705, 23.934435], [2.681377, 2.459698, 31.859833], [2.681279, 2.459691, 39.785231], [2.6815, 2.6815, 0.0], [-7.4e-05, 5.141201, 27.897134], [-0.000172, 5.141194, 35.822532], [-0.00027, 5.141187, 43.74793], [2.681426, 2.459701, 27.897134], [2.681328, 2.459694, 35.822532], [2.68123, 2.459687, 43.74793], [2.68144, 5.141235, 26.014745], [2.681342, 5.141228, 33.940143], [2.681244, 5.141221, 41.865541], [-0.000139, 2.459653, 26.014743], [5.362763, 2.459646, 33.940141], [5.362665, 2.459639, 41.865539], [2.68151, 5.141175, 21.854124], [2.681412, 5.141168, 29.779522], [2.681314, 5.141161, 37.70492], [2.681216, 5.141154, 45.630318], [-9e-06, 2.45975, 29.779524], [-0.000107, 2.459743, 37.704922], [-0.000205, 2.459736, 45.63032]]}, "structure_after_relaxing_A": {"symbols": ["O", "O", "O", "O", "O", "O", "O", "O", "O", "O", "O", "O", "O", "O", "O", "O", "O", "O", "O", "O", "O", "O", "O", "O", "O", "O", "O", "O", "O", "O", "O", "O", "O", "Ga", "Ga", "Ga", "Ga", "Ga", "Ga", "Ga", "Ga", "Ga", "Ga", "Ga", "La", "La", "La", "La", "La", "La", "La", "La", "La", "La", "La", "O", "O", "O", "O", "O", "O", "O", "O", "O", "O", "O", "O", "O", "O", "O", "O", "O", "O", "O", "O", "O", "O", "O", "O", "O", "O", "O", "O", "O", "O", "O", "O", "O", "O", "O", "O", "O", "O", "O", "Hf", "Hf", "Hf", "Ge", "Ge", "Ge", "Ge", "Ge", "Ge", "Ge", "Ge", "Ge", "Ge", "Sr", "Sr", "Sr", "Sr", "Sr", "Sr", "Sr", "Sr", "Sr", "Sr", "Sr", "Sr", "Sr"], "cell": [[5.363, 0.0, 0.0], [0.0, 5.363, 0.0], [-0.000318, -0.221816, 47.710628]], "positions": [[1.190298, 1.312007, 47.709321], [1.084162, 1.517995, 7.859433], [1.081853, 1.437631, 15.842019], [3.765662, 1.002201, 8.106447], [3.754656, 0.910798, 16.068047], [1.550488, 3.92983, 47.711451], [1.597338, 4.199495, 7.859433], [1.600188, 4.122307, 15.844802], [4.278838, 3.683701, 8.106447], [4.291751, 3.590124, 16.051891], [0.091181, 5.326911, 1.955179], [0.17605, 5.262185, 9.978675], [0.129447, 5.185335, 17.931128], [2.588839, 2.650178, 1.928631], [2.50545, 2.580685, 9.978675], [2.544432, 2.518982, 17.928798], [1.603759, 1.038028, 4.052407], [1.597338, 0.961875, 12.097917], [1.553474, 0.937385, 19.953141], [4.293041, 1.575541, 3.879055], [4.278838, 1.477669, 11.850903], [4.251039, 1.388172, 19.861826], [1.079076, 3.713668, 4.051989], [1.084162, 3.643375, 12.097917], [1.091101, 3.580001, 19.999236], [3.742647, 4.252949, 3.879746], [3.765662, 4.159169, 11.850903], [3.808996, 4.035044, 19.824189], [5.209048, 5.296855, 5.971247], [5.18695, 5.221859, 13.970145], [2.835582, 2.615369, 5.977019], [2.85755, 2.540359, 13.970145], [2.761317, 2.473984, 22.001252], [0.005478, -0.017807, -0.063022], [0.0, 5.282348, 7.98294], [-0.005704, 5.199099, 15.951097], [2.6815, 2.600848, 7.98294], [2.685247, 2.519787, 15.953511], [-0.008828, 5.321584, 3.96057], [0.0, 5.242022, 11.97441], [0.001808, 5.168084, 19.911366], [2.688808, 2.640505, 3.976576], [2.6815, 2.560522, 11.97441], [2.669317, 2.487961, 19.923725], [2.673841, 5.3421, 1.954011], [2.675591, 5.262185, 9.978675], [2.670922, 5.173798, 17.948915], [0.002862, 2.661239, 1.953859], [0.005909, 2.580685, 9.978675], [0.005731, 2.489746, 17.93483], [2.683953, 5.309913, 5.975567], [2.687409, 5.221859, 13.970145], [5.3603, 2.627748, 5.975736], [5.357091, 2.540359, 13.970145], [5.352593, 2.46026, 21.806506], [1.14151, 1.462711, 23.893232], [1.18576, 1.409948, 31.859902], [1.180541, 1.412033, 39.793285], [3.705683, 0.937175, 24.002065], [3.731124, 0.964076, 31.859981], [3.727167, 0.957868, 39.804066], [3.822341, 1.188942, 0.091956], [1.662863, 3.991542, 23.944326], [1.63163, 3.95532, 31.859684], [1.635987, 3.95726, 39.794283], [4.240187, 3.467491, 23.961382], [4.176995, 3.509448, 31.859764], [4.1799, 3.503248, 39.805], [4.152668, 3.584139, 47.804867], [0.023519, 5.146855, 26.044776], [-0.000128, 5.140983, 33.938694], [0.014969, 5.134875, 41.901729], [2.659936, 2.465205, 25.991928], [2.681263, 2.459844, 33.906079], [2.663419, 2.453277, 41.850645], [1.394331, 1.06831, 27.922741], [1.392904, 1.06368, 35.822391], [1.411322, 1.049382, 43.808205], [4.074955, 1.17068, 27.903611], [4.07733, 1.171255, 35.822415], [4.085813, 1.183666, 43.767651], [1.290169, 3.750696, 27.924647], [1.285326, 3.748133, 35.822648], [1.279549, 3.721244, 43.808385], [3.974842, 3.852643, 27.901883], [3.969752, 3.855709, 35.822673], [3.948964, 3.855592, 43.767993], [-0.055496, 5.165535, 21.923189], [-0.005985, 5.142766, 29.787519], [-0.000215, 5.141405, 37.70637], [5.323786, 5.127702, 45.680596], [2.689959, 2.460938, 29.823807], [2.681393, 2.459545, 37.738985], [2.724185, 2.445001, 45.730506], [0.000258, 5.147252, 23.97038], [-0.000123, 5.141198, 31.859833], [0.000974, 5.138608, 39.80564], [2.692077, 2.466583, 23.934326], [2.681377, 2.459698, 31.859833], [2.679857, 2.456988, 39.801726], [2.672241, 2.664225, -0.059272], [0.003534, 5.142679, 27.916718], [-0.000172, 5.141194, 35.822532], [-0.002895, 5.133341, 43.811571], [2.680791, 2.460893, 27.912469], [2.681328, 2.459694, 35.822532], [2.68464, 2.45137, 43.762047], [2.683727, 5.140394, 26.054513], [2.681342, 5.141228, 33.940143], [2.681037, 5.136045, 41.898778], [0.001714, 2.459495, 26.046172], [5.362763, 2.459646, 33.940141], [5.363174, 2.455319, 41.898749], [2.679386, 5.147478, 21.836993], [2.683191, 5.141531, 29.795118], [2.681314, 5.141161, 37.70492], [2.681517, 5.133276, 45.708001], [0.000166, 2.459783, 29.794175], [-0.000107, 2.459743, 37.704922], [0.003477, 2.452824, 45.70767]]}}, "run_times": ["r²SCAN relaxation of a strained layer in the DFT code, 4 runs (20 atoms): 26 to 71 s each on 16 vCPUs (AMD EPYC, Intel Xeon).", "r²SCAN bands and permittivity of a strained layer in the DFT code, 2 runs (20 atoms): 91 to 239 s each on 16 vCPUs (AMD EPYC, Intel Xeon).", "r²SCAN, HSE06, dielectric-dependent hybrid and spin–orbit levels of a strained layer in the DFT code, 2 runs (20 atoms): 93 to 100 s each on 16 vCPUs (AMD EPYC).", "r²SCAN relaxation of the superlattice (120 atoms): 306 s on 16 vCPUs (Intel Xeon)."]}